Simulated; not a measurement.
{"formula": "BaF2", "space_group": "Pnma", "property": "point defect", "of": {"defect": "Na on Ba's site"}, "method": {"name": "r²SCAN supercell at one k-point, searched from several starting structures in PBEsol, relaxed in VASP, given its energies by single points in our DFT code, corrected for its size, and set against HSE06's band edges", "program": "VASP 6.6.1 for the supercells' structures, with our DFT code for their energies, our DFT code for the band edges and the permittivity, and pydefect 0.10.1 for the correction", "known_error": "Twenty-four acceptors' levels were 0.26 eV from measured ones on average, and mostly too deep, and localised holes were up to 0.8 eV too deep; formation energies were 0.5 eV off for Schottky and Frenkel pairs, nearly all in halides, and a like calculation of neutral oxygen vacancies was 0.8 eV off. All those tests but the oxygen vacancies' had VASP's energies for the supercells, and not our DFT code's. The cells weren't relaxed again in our DFT code, which would usually change the energies only slightly. A capture's relaxation and emission peak are more sensitive to that."}, "notes": ["Charges from +3 to −1 were calculated, in a supercell of 48 atoms whose images lie 10.4 Å apart. There, at one mean-value k-point, away from Γ, VASP relaxed 16 defect structures with PBEsol, and then, with r²SCAN, the best at each charge that the defect held. A relaxation stops, often at its first step in the second functional, once it is predicted to gain under 4 meV more in the first or 8 meV in the second, and that gain is counted. One that runs out of steps may have up to 50 meV left. The size correction (after Kumagai and Oba) uses a static permittivity of 10.1 to 11.3 by axis.", "The remaining notes are on the crystal's structure and ground state.", "A real form can lie above another if it is made at high pressure or temperature. DFT can also misrank two forms, as r²SCAN puts rutile above anatase, and hcp Co above bcc.", "The gap of a halide in r²SCAN is typically 25 to 35% too narrow, by our tests."], "caution": "Some of these results are doubtful; see the notes after them.", "structure": {"cell": {"a": 6.692, "b": 4.042, "c": 7.929}, "sites": [["Ba", "4c", 0.2492, 0.25, 0.1161], ["F", "4c", 0.3578, 0.25, 0.4308], ["F", "4c", 0.4699, 0.25, 0.8305]], "relaxed_in": "r²SCAN", "starting_structure": "a calculated one from the Materials Project"}, "values": {"host_band_gap_eV": 9.12, "stable_charges": [0, -1], "further_charges_may_be_stable": true, "transition_levels": [{"charges": "0/-1", "above_valence_band_eV": 2.34, "below_conduction_band_eV": 6.78, "kind": "hole localised at the defect"}], "formation_energy_with_fermi_level_at_valence_band_top_eV": {"+1": null, "0": 0.71, "-1": 3.06}, "formation_energy_with_fermi_level_in_mid_gap_eV": -1.5, "growth_for_these_energies": {"favours_the_defect": "most", "chemical_potentials_from_elements_at_0_K_eV": {"Na": -4.81, "Ba": -10.31}, "in_equilibrium_with": ["F₂ gas at 1000 K and 1 bar", "solid NaF from the Materials Project"]}, "unpaired_electrons": {"0": 1, "-1": 0}, "capture_of_a_carrier": {"charge_before": 0, "captures": "electron", "zero_phonon_line_eV": 6.78, "relaxation_energy_eV": 2.78, "mean_phonon_energy_meV": 47, "huang_rhys_factor": 58.9, "classical_barrier_to_nonradiative_capture_eV": 1.44, "emission_peak_if_radiative_eV": 4.0, "emission_width_at_300_K_eV": 1.0}}, "ground_state": {"method": "r²SCAN", "program": "our DFT code", "energy_above_hull_meV_per_atom": 20, "magnetic_order": "none"}, "notes_on_the_results": {"notes": ["Aligned by the mean electrostatic potential, HSE06's valence-band top lies 1.03 eV below r²SCAN's, and its conduction-band bottom 0.34 eV above r²SCAN's, whose gap is 7.75 eV with the supercell's settings. Unless it is said below, a deep level stays put while those edges move, so its depth changes by that edge's shift.", "The formation energies and levels are from single points in our DFT code with r²SCAN, at the same k-point, on the structures that VASP relaxed: the perfect cell's and the defect's at charges of +1, 0 and −1, and also as the trapped hole distorts it. The elements' energies are our DFT code's too, as the chemical potentials are. The structures, the spins, the orbitals that decide which states count and the relaxation that follows a capture are VASP's. So are r²SCAN's own gap and band edges above, and the energy by which the perfect crystal traps a carrier, which therefore compares only roughly with the energies here.", "At the level (0/−1) the hole is localised on a pair of F that were 3.00 Å apart. Its energy is taken from the orbital that it empties, in the distorted cell with that orbital filled, since r²SCAN would spread it out, and moves with the valence-band top from r²SCAN to HSE06. It isn't known whether the defect can turn positive, since no starting structure put a second hole into the first one's distortion.", "At a charge of −1, it has 4 F at 2.20 to 2.39 Å, where Ba had 9 F at 2.60 to 3.02 Å (of which 5 F are now 3.07 to 3.49 Å away), and lies 0.6 Å off the site. At a charge of 0 the defect has the localised hole. It is shared by two F, which close from 3.00 to 2.00 Å and hold 54% and 44% of its orbital.", "At a charge of +1 it or the atoms near it can rearrange, but the best such structure that was found didn't come out stable: it has 6 F at 2.17 to 2.67 Å, where Ba had 9 F at 2.60 to 3.02 Å (of which 3 F are now 3.40 to 3.68 Å away), and lies 0.8 Å off the site, and one F atom has moved 2.1 Å off its site, and two F have formed a bond of 1.68 Å.", "At a charge of 0 the defect can capture an electron from the conduction-band bottom, which frees 6.78 eV. The atoms then move, by 6.4 amu^½ Å in mass-weighted distance, and give 2.78 eV to phonons, so the emission peaks at 4.00 eV. Of that relaxation, 0.66 eV is the correction for the cell's size, mostly for the ions' polarisation beyond it. The motion and its forces are only those within the cell. By the forces that set off that motion, the phonons' mean energy is 47 meV, and so the Huang–Rhys factor is 59. That makes the band 0.85 eV wide at half its height in the cold, and 1.00 eV at 300 K. The two states' parabolas cross 1.4 eV up, which is the classical barrier to capture without light. Any error in HSE06's gap passes into these energies. Stiff modes rule the phonons' mean energy, so the Huang–Rhys factor is a lower bound. The electron is taken from its band's edge, though by this method it first traps itself in this crystal, by 0.57 eV, which would lower the zero-phonon line by as much. In our tests in GaN, this method's emission peaks were 0.15 to 0.9 eV too low.", "By this method a hole also traps itself in the perfect crystal, by 1.56 eV, so no more than the rest of its depth binds it to the defect.", "F₂ is taken as no richer than at 1000 K and 1 bar, and all else is at 0 K. With the Fermi level less than 6.06 eV below the conduction-band bottom its energy is below zero, so it would form until it had pushed the Fermi level back.", "Only the nearest neighbours are listed, so longer bonds may be left out. HSE06 often makes so wide a gap too narrow, by a few tenths of an eV or, in the widest, by over 2 eV, so levels may lie further from one edge or both than is given, and one just inside the true gap may be missed. The edges' error also passes into the formation energies of charged states, and of those with a shallow or localised carrier.", "With two or more holes, this defect may have a lower structure than the search found, since the atoms around it can then bond or move in more ways than were tried. So the values that this is likeliest to change aren't given, and the others are for the structures that were found.", "The remaining notes are on the crystal's structure and ground state.", "The crystal lies 20 meV per atom above another structure of this formula, a measured one (COD 9009004) in space group Fm-3m."]}, "run_times": {"this_property": ["Our DFT code, r²SCAN single point (12 atoms, 54 k-points): 9 s on 4 vCPUs (AMD EPYC).", "Our DFT code, HSE06 single point (12 atoms, 45 k-points): 27 s on 16 vCPUs (AMD EPYC).", "Our DFT code, r²SCAN single point with band energies (12 atoms, 108 k-points, bands at 4 k-points): 12 s on 4 vCPUs (AMD EPYC).", "Our DFT code, r²SCAN DFPT Γ-point phonons, permittivity and Born charges with their ground state (12 atoms, 54 k-points, further k-points of its own for the field's response): 25 s on 16 vCPUs (AMD EPYC).", "pydefect, finite-size charge corrections, 25 runs: 1 to 4 s each on 4 vCPUs (AMD EPYC), summing to 57 s.", "Our DFT code, r²SCAN single point, 5 runs (48 atoms, 1 k-point): from 18 s to 75 s (spin-polarised) on 4 vCPUs (Intel Xeon), summing to 2.7 min.", "Our DFT code, r²SCAN single point with band energies (12 atoms, 108 k-points, bands at 14 k-points): 15 s on 4 vCPUs (Intel Xeon).", "Its runs, timed or not, include those on the perfect crystal, and any on an element, but not those behind its hull of competing phases."]}}